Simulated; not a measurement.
{"formula": "KTbS2", "space_group": "R-3m", "property": "self-trapping of a carrier as a small polaron", "of": {"carrier": "electron"}, "method": {"name": "r²SCAN+rVV10 supercell at one k-point, searched from several distortions in PBEsol, with the carrier's self-interaction avoided by taking its energy from an orbital of the distorted, neutral cell and its forces from a run with a twentieth of it", "program": "VASP 6.6.1, with our DFT code for the permittivities", "known_error": "In 34 cases in oxides and halides, of which only three were free holes, it agreed with measurement on whether a carrier traps itself."}, "notes": ["A starting distortion around a single atom was calculated for Tb and K, and for no other element. The 4f shell of Tb is frozen, so the electron can't go into it here. If it does in the real crystal, it is trapped more deeply.", "The remaining notes are on the crystal's structure and ground state.", "Tb is calculated as trivalent, with its 4f electrons held in the core, so their moment and levels are left out. Its PAW file is pslibrary's, regenerated with an added f projector that was set by agreement with VASP.", "The gap in r²SCAN+rVV10 is usually too narrow, but the 4f levels that are left out, above all Pr's and Tb's, can really lie inside a wide gap, and make the real one narrower still."], "structure": {"cell": {"a": 4.037, "c": 21.801}, "sites": [["K", "3a", 0, 0, 0], ["Tb", "3b", 0, 0, 0.5], ["S", "6c", 0, 0, 0.2351]], "relaxed_in": "r²SCAN+rVV10", "starting_structure": "a measured one from the Crystallography Open Database"}, "values": {"trapping_energy_eV": 0.0}, "ground_state": {"method": "r²SCAN+rVV10", "program": "our DFT code", "energy_above_hull_meV_per_atom": 0, "magnetic_order_without_4f_moments": "none"}, "notes_on_the_results": {"notes": ["The supercell has 48 atoms, and its images lie 11.1 Å apart. In that cell, at one mean-value k-point, away from Γ, VASP relaxed three starting distortions with PBEsol, in which none bound the electron, and then the likeliest of them with r²SCAN+rVV10. In r²SCAN+rVV10, at that k-point, the undistorted cell's lowest empty orbital is 83% on Tb and 12% on K, counting only what lies within spheres about the atoms, which would miss much of it if it is s-like.", "No self-trapped electron was found. From the likeliest starting structure it spread too far to count as localised in both functionals, even when the forces that it exerts on the atoms were artificially increased. So the trapping energy is given as 0. A large polaron, wider than the cell, isn't ruled out."]}, "run_times": {"this_property": ["Our DFT code, r²SCAN single point, 2 runs (4 atoms): 6 s (108 k-points) and 8 s (400 k-points) on 4 vCPUs (AMD EPYC).", "Our DFT code, r²SCAN single point with band energies, 2 runs (4 atoms, 108 k-points): 5 s (bands at 8 k-points) and 7 s (bands at 68 k-points) on 4 vCPUs (AMD EPYC).", "Our DFT code, r²SCAN DFPT Γ-point phonons, permittivity and Born charges with their ground state (4 atoms, 108 k-points, 256-point k-mesh for the field's response in a reduced basis, 400-point k-mesh for the sum of the electric susceptibility): 2.7 min on 4 vCPUs (AMD EPYC).", "pydefect, finite-size charge corrections: 3 s on 4 vCPUs (AMD EPYC)."]}}